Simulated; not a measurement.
{"material": "amorphous Sb₂₁S₇₉", "nominal_atomic_percent": {"S": 79.0, "Sb": 21.0}, "how_its_cells_were_made": "A learned potential (a NEP) cooled 6 melts of about 100 atoms (starting temperature 1200 K) at 0.7 K/ps, under 0.3 GPa, and another, PET-MAD, annealed them. VASP, in r²SCAN+rVV10 without spin, then relaxed each glass's atoms and volume at 0 K. The melts were cooled under a load, which was chosen to bring six trial glasses near their measured densities. So fast a quench leaves more disorder than a real glass has, and the composition may really crystallise or unmix.", "cell": "Number 4 of 6. One cell's values scatter about the glass's.", "atoms_in_the_cell": {"S": 77, "Sb": 20}, "structure": {"method": "A learned potential's quench, last relaxed in r²SCAN+rVV10 by our DFT code.", "cubic_cell_side_angstrom": 13.862, "positions_angstrom": {"S": [[0.02, 9.78, 12.03], [2.83, 0.73, 12.11], [4.35, 3.71, 4.26], [9.64, 11.52, 13.2], [6.7, 12.37, 2.75], [10.79, 3.4, 10.47], [3.85, 2.05, 13.44], [12.96, 6.74, 1.64], [11.64, 9.35, 7.28], [2.18, 6.02, 1.72], [13.0, 2.12, 1.7], [12.42, 13.09, 4.94], [10.27, 9.28, 10.82], [2.34, 4.97, 11.99], [3.86, 10.91, 11.08], [8.07, 4.1, 12.9], [7.46, 13.38, 1.01], [10.08, 4.1, 6.03], [13.42, 4.84, 4.19], [0.79, 1.85, 5.13], [13.16, 12.39, 6.71], [3.77, 12.45, 0.75], [0.85, 9.91, 8.82], [5.98, 6.55, 8.22], [8.92, 1.86, 3.58], [2.7, 1.68, 10.33], [8.26, 0.91, 12.42], [5.42, 9.64, 7.75], [2.72, 7.87, 6.51], [10.77, 6.24, 13.02], [2.72, 12.1, 7.95], [10.16, 1.95, 9.22], [4.58, 2.68, 6.03], [8.72, 12.48, 9.66], [3.38, 8.48, 4.66], [2.84, 8.99, 0.57], [9.07, 4.98, 7.57], [11.87, 1.43, 7.89], [7.68, 7.56, 12.1], [6.32, 8.35, 9.13], [12.62, 6.91, 9.75], [4.52, 5.51, 9.25], [13.27, 13.3, 13.25], [9.45, 12.75, 0.96], [0.61, 4.04, 12.46], [9.43, 7.02, 7.46], [2.71, 10.4, 4.25], [2.66, 2.01, 1.21], [13.52, 2.22, 8.66], [6.0, 1.4, 10.37], [4.98, 5.95, 13.78], [5.63, 4.65, 10.76], [7.21, 9.95, 4.72], [7.23, 11.36, 10.44], [12.47, 9.65, 3.99], [6.76, 3.22, 9.81], [6.6, 2.82, 6.43], [9.17, 13.07, 5.77], [8.1, 10.83, 3.13], [1.85, 6.98, 11.85], [6.4, 12.9, 7.15], [6.28, 10.17, 13.65], [10.61, 12.24, 4.5], [3.08, 13.01, 6.18], [12.11, 11.94, 9.94], [10.25, 4.79, 2.44], [0.05, 9.71, 2.5], [9.95, 8.5, 1.91], [11.53, 2.61, 12.23], [0.83, 7.09, 6.23], [4.17, 11.7, 5.05], [4.14, 5.79, 1.76], [4.35, 0.99, 9.22], [13.85, 4.18, 8.01], [5.68, 2.75, 2.98], [12.6, 12.02, 0.8], [0.41, 11.66, 2.06]], "Sb": [[5.31, 12.23, 12.68], [11.73, 8.39, 0.24], [8.05, 11.12, 6.86], [8.48, 4.21, 4.07], [12.58, 9.45, 9.9], [11.94, 6.88, 7.38], [0.87, 3.74, 1.08], [0.38, 12.05, 11.2], [1.29, 4.23, 5.83], [9.56, 2.43, 13.83], [6.81, 1.1, 4.59], [12.55, 2.52, 4.12], [4.04, 8.09, 12.56], [4.67, 10.36, 1.65], [0.05, 9.99, 6.32], [11.27, 6.94, 3.4], [5.06, 11.77, 9.0], [9.7, 6.9, 10.78], [10.17, 13.38, 11.54], [8.43, 6.26, 0.2]]}}, "density": {"method": "The volume that VASP's r²SCAN+rVV10 gave after the learned potential's quench.", "known_error": "It was about 4% under the measured density in 32 chalcogenide glasses and films.", "g_per_cm3": 3.06}, "thermal_conductivity": {"method": "Calculated by the harmonic theory of Allen and Feldman, in r²SCAN+rVV10 without spin, by our plane-wave PAW DFT code. That relaxed the cell's atoms again at its volume, to 0.003 eV/Å, and found its force constants by perturbation theory, at 300 eV and Γ. They were interpolated to 4×4×4 wavevectors. The long-ranged forces of the Born charges are left out in this cell, where the filled and empty levels at that k-point, which may be a defect's, lie within 0.5 eV, and the levels there are smeared by 0.05 eV. A mode's diffusivity sums its couplings to the others by the heat flux, and we gave that sum's delta function a Gaussian's standard deviation of 0.56 meV, which is four spacings of the lower half of the modes. The modes have Bose–Einstein statistics, and the structure is frozen at every temperature. Anharmonicity, the long free paths of sound waves, any electrons' heat and a film's interfaces are left out.", "known_error": "It usually reads low, and it failed its check on changes. For about 35 chalcogenide glasses and films at room temperature, it gave a median of about 0.75 of the measured value, and 0.6 to 1.15 for eight in ten. Most bulk selenides read about 0.7, as did Ge₂Sb₂Te₅, the best-measured film, while one laboratory's films and two Te-rich glasses mostly read high. It followed the changes among bulk Ge–Ga–Se glasses, but among like tellurides it did worse than assuming none. Other temperatures are unchecked, and many such glasses soften or crystallise below 600 K.", "cautions": ["Some of these results are doubtful; see the notes after them."], "at_300_k_w_per_m_k": 0.157, "along_x_y_and_z_at_300_k_w_per_m_k": [0.135, 0.151, 0.184], "by_temperature_w_per_m_k": {"100 K": 0.136, "150 K": 0.147, "200 K": 0.152, "250 K": 0.155, "300 K": 0.157, "400 K": 0.158, "500 K": 0.159, "600 K": 0.16}, "notes_on_the_results": {"cautions": ["In this cell, some interpolated modes away from Γ are imaginary, and are left out."]}}, "run_times": ["r²SCAN+rVV10 relaxation, perturbation theory and Allen–Feldman sums in our DFT code (97 atoms): 491 s on 16 vCPUs (AMD EPYC)."]}